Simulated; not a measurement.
{"formula": "Tl2CaMnCl6", "space_group": "R-3", "property": "orbital make-up of the electronic states", "method": {"name": "r²SCAN+U+rVV10 (U = 1.7 eV on Mn), with Löwdin's projections of the states", "program": "our DFT code", "known_error": "In our tests on eleven compounds of Cr to Ni, VASP's U, which acts on other orbitals than our DFT code's, gave the d states 1 to 9 points more of the valence edge, in one made the lowest empty state another band's, and moved the d states' centre up by up to 0.4 eV and the anion's p down by up to 0.6 in the five where those were compared, while another choice of orbitals often changes a share by 10 to 60% of itself."}, "notes": ["Our DFT code projects the states on free atoms' orbitals, made orthogonal by Löwdin's method, and our own script averages over energy, so counts and shares are approximate.", "A shell's centre is the mean energy of the middle 80% of its filled states, over all its element's atoms, and its marks are the means around their 10% and 90% points. Its count includes its share of the bonds, so a formally empty shell has one too.", "Energies are from the valence-band top, and states are counted down to −12 eV, or −17 for Tl 6s, Tl 6p and Cl 3p. A shell may have gaps between its marks, so its centre is a mean and needn't be a level. Weight in a distant band can pull a mark far out, and the centre too.", "The U lowers the filled states of the shell that it acts on and raises the empty ones, so these figures depend on its size.", "The shares of the highest filled and the lowest empty state are means over any states that are degenerate with them. Those within 0.3 eV can differ, since a flatter band nearby can outweigh that state.", "The rest of the states lies in shells that aren't named, such as most elements' outer s, or in no orbital, as between the atoms. Most metals' empty p shells aren't projected on, so their neighbours' counts and shares take in part of that weight.", "The empty d shell of Ca is projected on for the shares, and not for the counts.", "The d shell of Ca is wide enough to take in part of the neighbours' states, so its weight in the filled states can be too high.", "These states are calculated without spin–orbit coupling, which would split Tl 6p.", "The remaining notes are on the crystal's structure and ground state.", "In our tests on five chlorides and bromides, the gap in r²SCAN with a U was up to 1.5 eV too narrow.", "With spin–orbit coupling a gap in r²SCAN+U+rVV10 is usually too narrow, so it needn't be nearer the real one than the gap without.", "r²SCAN+U+rVV10 can choose the wrong magnetic order, or give one to a crystal that really has none."], "structure": {"cell": {"a": 7.323, "c": 17.309}, "sites": [["Tl", "6c", 0, 0, 0.2566], ["Ca", "3a", 0, 0, 0], ["Mn", "3b", 0, 0, 0.5], ["Cl", "18f", 0.0146, 0.442, 0.2491]], "relaxed_in": "r²SCAN+U+rVV10 (U = 1.7 eV on Mn)", "starting_structure": "a calculated one from the Alexandria database"}, "values": {"filled_shells": {"Tl 6s": {"electrons_per_atom": 2.0, "centre_eV": -2.97, "lower_mark_eV": -4.2, "upper_mark_eV": -0.5}, "Tl 6p": {"electrons_per_atom": 0.7, "centre_eV": null, "lower_mark_eV": null, "upper_mark_eV": -1.3}, "Mn 3d": {"electrons_per_atom": 5.2, "centre_eV": -2.41, "lower_mark_eV": -3.8, "upper_mark_eV": -0.2}, "Cl 3p": {"electrons_per_atom": 5.6, "centre_eV": -1.85, "lower_mark_eV": -3.5, "upper_mark_eV": -0.7}}, "shares_within_0.3_eV_of_the_valence_band_top_percent": {"Cl 3p": 58, "Mn 3d": 35, "Tl 6s": 2, "Ca 3d": 2, "the rest": 3}, "shares_within_0.3_eV_of_the_conduction_band_bottom_percent": {"Tl 6p": 70, "Mn 3d": 13, "Ca 3d": 4, "Cl 3p": 4, "Tl 6s": 1, "the rest": 9}, "shares_of_the_highest_filled_state_percent": {"Cl 3p": 60, "Mn 3d": 31, "Tl 6s": 4, "Ca 3d": 2, "the rest": 2}, "shares_of_the_lowest_empty_state_percent": {"Tl 6p": 79, "Cl 3p": 4, "Ca 3d": 3, "Mn 3d": 2, "the rest": 12}}, "ground_state": {"method": "r²SCAN+U+rVV10", "program": "our DFT code", "energy_above_hull_meV_per_atom": 19, "magnetic_order": "antiferromagnetic"}, "notes_on_the_results": {"notes": ["Part of Tl 6p lies far down, among the s bands, which pull its lower mark down to −14.2 eV, and can pull its centre too, which comes out at −4.35 eV, so neither is given as a value.", "The remaining notes are on the crystal's structure and ground state.", "The spins lie 7.2 Å or more apart and hardly couple, so they would be paramagnetic at all but the lowest temperatures."]}, "run_times": {"this_property": ["Our DFT code, r²SCAN+U+rVV10 single point with density of states, 2 runs (20 atoms, 4×4×4 k-mesh, 9×9×9 k-mesh for the density of states, spin-polarised): 67 to 99 s each on 16 vCPUs (Intel Xeon).", "Of these, the runs added for the analysis of the shells (methods run: r²SCAN+U+rVV10) used 18 vCPU-minutes.", "Of these, the runs added for the analysis of the band edges (methods run: r²SCAN+U+rVV10) used 26 vCPU-minutes.", "A calculation may also rest on runs that weren't added for it."]}}